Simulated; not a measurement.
{"material": "GaN/AlN on Al₀.₄₃₇₅Ga₀.₅₆₂₅N(10−10)", "family": "junctions of wurtzite nitrides and oxides", "design": {"substrate": "Al0.4375Ga0.5625N", "face": "10-10", "first": "GaN", "second": "AlN"}, "junction": "GaN/AlN on Al₀.₄₃₇₅Ga₀.₅₆₂₅N(10−10)", "substrate": "Al0.4375Ga0.5625N", "face": "10-10", "method": "VASP. Each layer is strained to the substrate's lattice and relaxed in r²SCAN+rVV10. Its band edges are HSE06's, plus the shift that spin–orbit coupling gives the valence edge in r²SCAN. A superlattice of the two, relaxed in r²SCAN, lines them up. An alloy's conduction edge is the centre of its lowest unfolded valley.", "check_against_measurements": {"summary": "Against ten measured wurtzite junctions, all with GaN or ZnO as one side, changes in the barrier for holes were worse than predicting none. That comes from ScAlN on GaN, which missed a second-hand value (Jin et al., 2020, as quoted by Lonergan et al., 2026) by 0.79 eV. Our DFT code gives the same barrier within 0.01, and the cause is unchecked. Scandium was left out of these rules after that was seen. The other nine missed by 0.07 on average, where their measured barriers average only 0.11 and none is over 0.25, so they miss the bar too. Of four barriers for electrons, two came out at about half the measured value, and one at over twice it. Larger barriers are unchecked, and the gaps weren't scored.", "properties": {"barrier for electrons": {"bar": "missed, with only four measured junctions against the six needed, which were 0.18 eV off on barriers that average 0.33", "least_change_taken_as_resolved": "0.35 eV"}, "barrier for holes": {"bar": "missed, with an error in a change of 0.25 eV, or 0.09 without one junction with scandium, where predicting no change has 0.17 and the bar is half of that", "least_change_taken_as_resolved": "0.35 eV"}}, "failed": {"barrier for holes, counting one junction with scandium, which was then left out of the family": "an error in a change of 0.25 eV, against a bar of 0.09 and 0.17 for predicting no change"}}, "limits": "The atoms are at rest and the interfaces abrupt. Each layer is taken as coherent and uniform, whether or not it could be grown so. This method's gaps are mostly too small, by up to about 0.3 eV in cubic III–V compounds, 0.5 in cubic II–VI ones and 0.9 in ZnO, so it can close a narrow gap that is really open.", "definition": "A barrier is the step in energy that a carrier meets in passing from the first layer into the second, as the mean of the superlattice's two interfaces. For electrons it is the second layer's conduction edge less the first's, and for holes the first layer's valence edge less the second's.", "barriers_eV": {"HSE06": {"electrons": 1.175, "holes": 0.884}, "HSE06 with spin–orbit coupling": {"electrons": 1.175, "holes": 0.885}}, "alignment_as_calculated": "of type I, with both carriers in the first layer", "first_layer": {"material": "GaN", "cell": "four atoms", "unstrained_a_by_Vegards_law_A": 3.182, "mean_strain_in_plane_percent": -1.44, "strain_along_growth_axis_percent": 0.92, "mean_tensile_stress_in_plane_GPa": -6.1, "mean_bond_lengths_A": {"Ga–N": 1.934}, "band_gap_eV": {"HSE06": 3.366, "HSE06 with spin–orbit coupling": 3.364}, "HSE06_valleys_above_conduction_edge_eV": {"Γ": [0.0], "U": [2.1, 2.21, 2.1], "M": [2.78, 3.17, 2.78], "K": [3.07]}, "r2SCAN_splitting_of_top_two_valence_bands_eV": 0.008, "structure_before_relaxing": {"cell_A": [[5.089, 0.0, 0.0], [0.0, 3.147, 0.0], [0.0, -1.574, 2.78]], "symbols": ["Ga", "N", "Ga", "N"], "positions_A": [[1.272, 0.0, 1.853], [3.181, 0.0, 1.853], [3.817, 1.574, 0.927], [0.636, 1.574, 0.927]]}, "structure_after_relaxing": {"cell_A": [[5.089, 0.0, 0.0], [0.0, 3.147, 0.0], [0.0, -1.574, 2.781]], "symbols": ["Ga", "N", "Ga", "N"], "positions_A": [[1.26, 0.0, 1.859], [3.193, 0.0, 1.865], [3.805, 1.574, 0.922], [0.648, 1.574, 0.916]]}}, "second_layer": {"material": "AlN", "cell": "four atoms", "unstrained_a_by_Vegards_law_A": 3.102, "mean_strain_in_plane_percent": 1.92, "strain_along_growth_axis_percent": -1.04, "mean_tensile_stress_in_plane_GPa": 8.1, "mean_bond_lengths_A": {"Al–N": 1.905}, "band_gap_eV": {"HSE06": 5.426, "HSE06 with spin–orbit coupling": 5.424}, "HSE06_valleys_above_conduction_edge_eV": {"Γ": [0.0], "U": [0.79, 0.73, 0.79], "K": [0.86], "M": [1.66, 1.5, 1.66]}, "r2SCAN_splitting_of_top_two_valence_bands_eV": 0.052, "structure_before_relaxing": {"cell_A": [[5.089, 0.0, 0.0], [0.0, 3.147, 0.0], [0.0, -1.574, 2.656]], "symbols": ["Al", "N", "Al", "N"], "positions_A": [[1.272, 0.0, 1.771], [3.181, 0.0, 1.771], [3.817, 1.574, 0.885], [0.636, 1.574, 0.885]]}, "structure_after_relaxing": {"cell_A": [[5.089, 0.0, 0.0], [0.0, 3.147, 0.0], [0.0, -1.574, 2.658]], "symbols": ["Al", "N", "Al", "N"], "positions_A": [[1.265, -0.0, 1.769], [3.188, 0.0, 1.76], [3.809, 1.574, 0.89], [0.644, 1.574, 0.899]]}}, "superlattice_before_relaxing": {"cell_A": [[5.089, 0.0, 0.0], [0.0, 3.147, 0.0], [0.0, 0.0, 21.757]], "symbols": ["Ga", "N", "Ga", "N", "Ga", "N", "Ga", "N", "Ga", "N", "Ga", "N", "Ga", "N", "Ga", "N", "Al", "N", "Al", "N", "Al", "N", "Al", "N", "Al", "N", "Al", "N", "Al", "N", "Al", "N"], "positions_A": [[1.26, 0.0, 1.859], [3.193, -0.0, 1.865], [3.805, 1.574, 0.922], [0.648, 1.574, 0.916], [1.26, 1.574, 4.64], [3.193, 1.574, 4.646], [3.805, -0.0, 3.703], [0.648, -0.0, 3.697], [1.26, 0.0, 7.421], [3.193, -0.0, 7.427], [3.805, 1.574, 6.484], [0.648, 1.574, 6.478], [1.26, 1.574, 10.202], [3.193, 1.574, 10.208], [3.805, -0.0, 9.265], [0.648, -0.0, 9.259], [1.265, 0.0, 12.893], [3.188, 0.0, 12.884], [3.809, 1.574, 12.014], [0.644, 1.574, 12.023], [1.265, 1.574, 15.551], [3.188, 1.574, 15.542], [3.809, 0.0, 14.672], [0.644, 0.0, 14.681], [1.265, -0.0, 18.209], [3.188, -0.0, 18.2], [3.809, 1.574, 17.33], [0.644, 1.574, 17.34], [1.265, 1.574, 20.868], [3.188, 1.574, 20.859], [3.809, -0.0, 19.989], [0.644, -0.0, 19.998]]}, "superlattice_after_relaxing": {"cell_A": [[5.089, 0.0, 0.0], [0.0, 3.147, 0.0], [0.0, 0.0, 21.757]], "symbols": ["Ga", "N", "Ga", "N", "Ga", "N", "Ga", "N", "Ga", "N", "Ga", "N", "Ga", "N", "Ga", "N", "Al", "N", "Al", "N", "Al", "N", "Al", "N", "Al", "N", "Al", "N", "Al", "N", "Al", "N"], "positions_A": [[1.267, -0.0, 1.848], [3.206, -0.0, 1.865], [3.813, 1.573, 0.918], [0.669, 1.574, 0.889], [1.27, 1.574, 4.635], [3.204, 1.574, 4.648], [3.815, 0.0, 3.704], [0.66, 0.0, 3.69], [1.27, 0.0, 7.42], [3.204, 0.0, 7.434], [3.814, 1.574, 6.489], [0.659, 1.574, 6.476], [1.27, 1.574, 10.206], [3.214, 1.574, 10.235], [3.812, 0.0, 9.275], [0.661, 0.0, 9.259], [1.257, 0.0, 12.9], [3.175, -0.0, 12.883], [3.802, 1.573, 12.019], [0.622, 1.574, 12.052], [1.254, 1.574, 15.554], [3.178, 1.573, 15.54], [3.798, -0.0, 14.671], [0.633, 0.0, 14.686], [1.253, 0.0, 18.21], [3.177, -0.0, 18.196], [3.799, 1.573, 17.328], [0.633, 1.574, 17.341], [1.257, 1.574, 20.862], [3.167, 1.573, 20.83], [3.801, -0.0, 19.981], [0.63, 0.0, 19.999]]}, "run_times": ["r²SCAN+rVV10 relaxation of a strained layer in VASP, 2 runs (4 atoms): 86 to 136 s each on 16 vCPUs (AMD EPYC, Intel Xeon).", "r²SCAN and HSE06 levels of a strained layer in VASP, 2 runs (4 atoms): 151 to 524 s each on 16 vCPUs (AMD EPYC, Intel Xeon).", "r²SCAN levels of a strained layer, without and with spin–orbit coupling, in VASP, 2 runs (4 atoms): 27 to 58 s each on 16 vCPUs (AMD EPYC).", "r²SCAN relaxation of the superlattice in VASP (32 atoms): 581 s on 16 vCPUs (Intel Xeon)."]}